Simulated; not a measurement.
{"formula": "VCoRuAl", "space_group": "F-43m", "property": "plasma frequency and Fermi velocity", "method": {"name": "r²SCAN", "program": "The DFT code and BoltzTraP2 26.3.1", "known_error": "In our tests on 28 metals, its plasma frequencies missed the measured ones by 13% in the median and were mostly too high, most of all in the magnets Fe and FeSn, at 1.7 and 2.6 times the measured."}, "notes": ["BoltzTraP2 interpolated the bands from 189 irreducible k-points. The sums over the Fermi surface are at 300 K, without spin–orbit coupling, averaged over magnetic domains. The plasma frequency is Drude's, unscreened. All electrons are taken to have one mean free path λ, which isn't calculated. Correlations that make electrons heavier are left out.", "These are the figures of the magnetic order that is given, and can change much with that order.", "The remaining notes are on the crystal's structure and ground state.", "r²SCAN puts the magnetic metals Cr, Fe and Co too low in energy beside many of their compounds, so one that has been made can seem unstable, most of all where that element is among its competing phases.", "r²SCAN can give a metal moments that are too large, or that the real one lacks, and can choose the wrong order."], "structure": {"cell": {"a": 5.861}, "sites": [["V", "4a", 0, 0, 0], ["Co", "4c", 0.25, 0.25, 0.25], ["Ru", "4d", 0.75, 0.75, 0.75], ["Al", "4b", 0.5, 0.5, 0.5]], "relaxed_in": "r²SCAN", "starting_structure": "a calculated one from the Open Quantum Materials Database"}, "values": {"plasma_frequency_eV": 2.84, "rms_fermi_velocity_1e5_m_per_s": 2.82, "resistivity_times_mean_free_path_1e-16_ohm_m2": 17.5}, "ground_state": {"method": "r²SCAN", "program": "dft", "energy_above_hull_meV_per_atom": 53, "magnetic_order": "antiferromagnetic"}, "notes_on_the_results": {"notes": ["On their own k-mesh, these sums have 0.49 states per eV and atom at the Fermi level."]}, "run_times": {"this_property": ["r²SCAN single point with band energies, 3 runs (8 atoms, 864 k-points, spin-polarised): from 17 s (bands at 84 k-points) to 25 s (bands at 320 k-points) on 16 vCPUs (AMD EPYC), summing to 63 s.", "BoltzTraP2, band interpolation and Boltzmann transport, 2 runs (8 atoms, 10 bands): 4 s (84 irreducible k-points) and 4 s (189 irreducible k-points) on 4 vCPUs (AMD EPYC).", "Together these used 17 vCPU-minutes."]}}